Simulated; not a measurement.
{"formula": "LiMnP3O9", "space_group": "P2_12_12_1", "property": "orbital make-up of the electronic states", "method": {"name": "r²SCAN+U (U = 1.7 eV on Mn), with Löwdin's projections of the states", "program": "our DFT code", "known_error": "In our tests on eleven compounds of Cr to Ni, VASP's U, which acts on other orbitals than our DFT code's, gave the d states 1 to 9 points more of the valence edge, in one made the lowest empty state another band's, and moved the d states' centre up by up to 0.4 eV and the anion's p down by up to 0.6 in the five where those were compared, while another choice of orbitals often changes a share by 10 to 60% of itself."}, "notes": ["Our DFT code projects the states on free atoms' orbitals, made orthogonal by Löwdin's method, and our own script averages over energy, so counts and shares are approximate.", "A shell's centre is the mean energy of the middle 80% of its filled states, over all its element's atoms, and its marks are the means around their 10% and 90% points. Its count includes its share of the bonds, so a formally empty shell has one too.", "Energies are from the valence-band top, and states are counted down to −12 eV. A shell may have gaps between its marks, so its centre is a mean and needn't be a level. Weight in a distant band can pull a mark far out, and the centre too.", "The U lowers the filled states of the shell that it acts on and raises the empty ones, so these figures depend on its size.", "The shares of the highest filled and the lowest empty state are means over any states that are degenerate with them. Those within 0.3 eV can differ, since a flatter band nearby can outweigh that state.", "The remaining notes are on the crystal's structure and ground state.", "In our tests on oxides of divalent Mn or Ni, the gap in r²SCAN with a U was mostly too narrow, by up to 1.8 eV.", "r²SCAN+U can choose the wrong magnetic order, or give one to a crystal that really has none."], "caution": "Some of these results are doubtful; see the notes after them.", "structure": {"cell": {"a": 8.455, "b": 8.672, "c": 8.765}, "sites": [["Li", "4a", 0.1527, 0.1359, 0.3847], ["Mn", "4a", 0.1275, 0.8565, 0.1626], ["P", "4a", 0.0274, 0.3224, 0.6815], ["P", "4a", 0.1906, 0.4767, 0.1889], ["P", "4a", 0.1996, 0.8073, 0.5632], ["O", "4a", 0.0392, 0.773, 0.6557], ["O", "4a", 0.091, 0.6073, 0.1342], ["O", "4a", 0.105, 0.8775, 0.9166], ["O", "4a", 0.1284, 0.3812, 0.3179], ["O", "4a", 0.1284, 0.1958, 0.6193], ["O", "4a", 0.1374, 0.4633, 0.734], ["O", "4a", 0.1571, 0.8624, 0.4082], ["O", "4a", 0.1919, 0.0968, 0.1585], ["O", "4a", 0.2306, 0.3641, 0.0483]], "relaxed_in": "r²SCAN+U (U = 1.7 eV on Mn)", "starting_structure": "a calculated one from the Materials Project"}, "values": {"filled_shells": {"Mn 3d": {"electrons_per_atom": 5.2, "centre_eV": -1.75, "lower_mark_eV": -4.8, "upper_mark_eV": -0.1}, "P 3p": {"electrons_per_atom": 1.0, "centre_eV": -6.81, "lower_mark_eV": -10.3, "upper_mark_eV": -3.3}, "O 2p": {"electrons_per_atom": 4.9, "centre_eV": -4.33, "lower_mark_eV": -7.9, "upper_mark_eV": -2.1}}, "shares_within_0.3_eV_of_the_valence_band_top_percent": {"Mn 3d": 63, "O 2p": 30, "P 3p": 2, "the rest": 5}, "shares_within_0.3_eV_of_the_conduction_band_bottom_percent": {"O 2p": 5, "P 3p": 1, "Mn 3d": 1, "the rest": 93}, "shares_of_the_highest_filled_state_percent": {"Mn 3d": 60, "O 2p": 34, "P 3p": 1, "the rest": 5}, "shares_of_the_lowest_empty_state_percent": {"O 2p": 4, "P 3p": 1, "the rest": 95}}, "ground_state": {"method": "r²SCAN+U", "program": "our DFT code", "energy_above_hull_meV_per_atom": 0, "magnetic_order": "antiferromagnetic", "kind_of_order_is_decided_in_this_method": false}, "notes_on_the_results": {"notes": ["What a shell has below the lowest energy that is counted, as in the 2s bands of N, O and F, is left out, so its count can be short. That limit may run through a band here, so the marks and centres of P 3p may depend on it.", "The rest of the states lies in shells that aren't named, such as most elements' outer s, or in no orbital, as between the atoms. At the conduction-band bottom it is so large that the named shells are a poor description. Most metals' empty p shells aren't projected on, so their neighbours' counts and shares take in part of that weight.", "The remaining notes are on the crystal's structure and ground state.", "Learned potentials relaxed some other structures of this formula and put them higher, and DFT didn't calculate them, so one may still be lower.", "The magnetic order is undecided, since the lowest states are too close to rank with confidence.", "The gap depends on the order: in r²SCAN+U and on the same k-points, another state, with a net moment of 5.0 μB per formula unit, has a gap that is 0.17 eV narrower."]}, "run_times": {"this_property": ["Our DFT code, r²SCAN+U single point with density of states (56 atoms, 3×3×3 k-mesh, 7×7×7 k-mesh for the density of states, spin-polarised): 11 min on 16 vCPUs (AMD EPYC)."]}}